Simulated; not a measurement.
{"formula": "CrRh6Pd", "space_group": "P4/mmm", "property": "relaxed structure and formation energy", "method": {"name": "r²SCAN", "program": "dft", "known_error": "On magnetic metals in our tests, it missed measured formation enthalpies by 0.08 eV per atom and volumes by 2% on average. Its competing phases and elements may have used any of our builds. Put on one zero, their energies agreed within 0.13 meV per atom in nine of ten, but about one magnetic run in fifty ended in another state."}, "notes": ["A learned potential took the relaxation's first steps, and DFT finished it. No distortion of lower symmetry was looked for, except any that an order of spins or orbitals brings, so the crystal may be unstable against one.", "The hull is built from a list of measured and predicted phases of these elements, in the same method. Most of those were relaxed by a learned potential and then loosely by DFT, which in a few left the potential's cell as it was.", "In our tests the cohesive energies of 22 transition metals missed by 0.4 eV per atom on average, and a compound carries its elements' errors in proportion.", "The states at the Fermi level are averaged over about 0.1 eV.", "A label such as Rh1 counts that element's sites, in the structure's order.", "Our list of phases has no other structure of this formula, so none was compared.", "r²SCAN puts the magnetic metals Cr, Fe and Co too low in energy beside many of their compounds, so one that has been made can seem unstable, most of all where that element is among its competing phases. In our tests, the formation energies of CoSb, Co₂P, Zr₂Co, HfCo₂, FeGe, FeSi and Cr₃Si lay about 0.1 to 0.2 eV per atom above measured ones, but those of Pt's alloys with Cr or Fe (CrPt₃, FePt, FePt₃ and Fe₃Pt) lay about as far below.", "r²SCAN can give a metal moments that are too large, or that the real one lacks, and can choose the wrong order."], "structure": {"cell": {"a": 3.802, "c": 7.626}, "sites": [["Cr", "1a", 0, 0, 0], ["Rh", "1c", 0.5, 0.5, 0], ["Rh", "1d", 0.5, 0.5, 0.5], ["Rh", "4i", 0, 0.5, 0.2434], ["Pd", "1b", 0, 0, 0.5]], "relaxed_in": "r²SCAN", "before_relaxation": {"source": "a calculated one from the Alexandria database", "space_group": "P4/mmm", "cell": {"a": 3.828, "c": 7.675}, "sites": [["Cr", "1a", 0, 0, 0], ["Rh", "1c", 0.5, 0.5, 0], ["Rh", "1d", 0.5, 0.5, 0.5], ["Rh", "4i", 0, 0.5, 0.2406], ["Pd", "1b", 0, 0, 0.5]]}}, "values": {"formation_energy_eV_per_atom": -0.05, "energy_above_hull_meV_per_atom": 29, "cohesive_energy_eV_per_atom": 5.08, "band_gap_eV": 0.0, "states_at_fermi_level_per_eV_per_atom": 0.99, "unenhanced_sommerfeld_coefficient_mJ_per_K2_per_mol_of_atoms": 2.34, "density_g_per_cm3": 11.69, "volume_Å3_per_atom": 13.78, "magnetic_order": "ferrimagnetic", "kind_of_order_is_decided_in_this_method": true, "net_moment_μB_per_formula_unit": 0.5, "dimensions_of_bonding": 3, "is_polar": false, "nearest_neighbours_Å": {"Cr–Rh": 2.66, "Rh–Rh": 2.66, "Rh–Pd": 2.69}, "neighbours": {"Cr": "12 Rh (8 at 2.66 and 4 at 2.69 Å) [cuboctahedron]", "Rh1": "8 Rh at 2.66 Å and 4 Cr at 2.69 Å [cuboctahedron]", "Rh2": "4 Pd at 2.69 Å and 8 Rh at 2.73 Å [cuboctahedron]", "Rh3": "2 Cr at 2.66 Å, 8 Rh (2 at 2.66, 4 at 2.69 and 2 at 2.73 Å) and 2 Pd at 2.73 Å [cuboctahedron]", "Pd": "12 Rh (4 at 2.69 and 8 at 2.73 Å) [cuboctahedron]"}, "shortest_distances_of_other_pairs_Å": {"Cr–Cr": 3.8, "Pd–Pd": 3.8, "Cr–Pd": 3.81}, "lowest_mixture_of_other_formulas": [{"formula": "CrRh3", "space_group": "Pm-3m", "share_of_atoms": 0.438, "formation_energy_eV_per_atom": -0.155, "structure_is_from": "the Materials Project"}, {"formula": "Rh", "share_of_atoms": 0.422}, {"formula": "CrPd8", "space_group": "I4/mmm", "share_of_atoms": 0.141, "formation_energy_eV_per_atom": -0.078, "structure_is_from": "OQMD"}], "energy_above_that_mixture_meV_per_atom": 29}, "notes_on_the_results": {"notes": ["The formation energy is relative to antiferromagnetic bcc Cr, fcc Rh and fcc Pd (ferromagnetic in r²SCAN, unlike the real metal; the moments lower that metal by about 10 meV per Pd atom)."]}, "run_times": {"relaxation_and_ground_state": ["The learned potential PET-OMat, first guess at the structure, which DFT may not use (8 atoms): 11 s on 4 vCPUs (AMD EPYC).", "r²SCAN single point, 2 runs (8 atoms, spin-polarised): 19 s (72 k-points) and 33 s (294 k-points, light settings) on 4 vCPUs (AMD EPYC).", "r²SCAN relaxation (8 atoms, 384 k-points, spin-polarised, 5 steps): 14 s on 16 vCPUs (AMD EPYC).", "r²SCAN single point, 9 runs: from 8 s (8 atoms, 294 k-points, light settings) to 30 s (8 atoms, 810 k-points, spin-polarised) on 4 vCPUs (AMD EPYC), summing to 2.4 min.", "r²SCAN single point, 4 runs (spin-polarised): from 11 s (16 atoms, 150 k-points, light settings) to 25 s (16 atoms, 392 k-points) on 16 vCPUs (AMD EPYC), summing to 72 s.", "r²SCAN single point with band energies (8 atoms, 810 k-points, bands at 175 k-points, spin-polarised): 23 s on 16 vCPUs (AMD EPYC).", "Together these used 43 vCPU-minutes."]}}